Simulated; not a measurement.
{"formula": "CuTeSe3", "space_group": "P-1", "property": "band gap", "method": {"name": "HSE06, without phonons or spin–orbit coupling, but for the values that name the coupling", "program": "dft", "known_error": "In our tests HSE06 closed several narrow gaps, of up to 0.3 eV, and an optical one of 0.75 eV. A zero can also be false where the real crystal has a lower symmetry."}, "notes": ["The calculation keeps the crystal's symmetry, so it could miss a gap that needs orbitals or charges to order, or atoms to pair."], "caution": "The crystal's structure or ground state is in some doubt; see the notes after the results.", "values": {"band_gap_eV": 0.0, "band_gap_with_spin_orbit_eV": 0.0}, "structure": {"cell": {"a": 4.284, "b": 7.939, "c": 8.945, "alpha": 67, "beta": 76.2, "gamma": 88.45}, "sites": [["Cu", "2i", 0.24, 0.4946, 0.1801], ["Te", "2i", 0.0978, 0.09, 0.6699], ["Se", "2i", 0.1737, 0.385, 0.9611], ["Se", "2i", 0.3311, 0.1916, 0.3602], ["Se", "2i", 0.3069, 0.6737, 0.334]], "relaxed_in": "r²SCAN+rVV10", "starting_structure": "a calculated one from the Alexandria database"}, "ground_state": {"method": "r²SCAN+rVV10", "program": "dft", "energy_above_hull_meV_per_atom": 139, "band_gap_eV": 0.0, "band_gap_with_spin_orbit_eV": 0.0, "magnetic_order": "none"}, "notes_on_the_results": {"notes": ["When HSE06 is made self-consistent with spin–orbit coupling, there is still no gap.", "The remaining notes are on the crystal's structure and ground state.", "Started from a learned potential's guess instead, DFT relaxes the crystal into another form, with space group C2/m and 25.26 Å³ per atom, which is 65 meV per atom lower, and which the energy above the hull doesn't count."]}, "run_times": {"this_property": ["HSE06 single point with band energies (10 atoms, 63 k-points, bands at 14 k-points): 45 s on 16 vCPUs (AMD EPYC).", "HSE06 single point (10 atoms, 63 k-points): 36 s on 16 vCPUs (AMD EPYC).", "r²SCAN+SOC single point with band energies (10 atoms, 128 k-points, with a search for the band edges over many further k-points): 2.0 min on 16 vCPUs (AMD EPYC).", "HSE06+SOC single point with band energies (10 atoms, 63 k-points, bands at 5 k-points): 4.1 min on 32 vCPUs (AMD EPYC).", "r²SCAN single point (10 atoms, 48 k-points): 14 s on 4 vCPUs (AMD EPYC).", "r²SCAN single point (10 atoms, 360 k-points): 16 s on 16 vCPUs (AMD EPYC).", "r²SCAN single point with band energies (10 atoms, 200 k-points, bands at 469 k-points): 31 s on 16 vCPUs (Intel Xeon).", "Together these used 3.3 vCPU-hours."]}}